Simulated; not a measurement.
{"material": "amorphous Zn₀.₉Y₀.₁O₁.₀₅ on 4H-SiC", "family": "amorphous insulators on GaN and silicon carbide", "design": {"channel": "4H-SiC", "host": "Zn", "guest": "Y", "share": 0.1, "nitrogen": 0}, "what": "one cell of amorphous Zn₀.₉Y₀.₁O₁.₀₅", "formula": "Y6Zn58O67", "method": "Quenched from the melt with the learned potential PET-MAD, which also gave the vibrations, and relaxed with its cell in r²SCAN (our DFT code). The gap with vibrations is from one snapshot, so its difference from the gap at rest is noisy. A gap is at Γ. It passes over one filled level for every 20 anions, and up to as many empty ones that are spread over fewer than ten atoms. The optical permittivity is from r²SCAN in VASP.", "check_against_measurements": {"summary": "Barriers for holes were compared with 18 photoemission values from three groups, mostly of simple oxides on GaN. A change of insulator within one group's values was 0.63 eV off, against 1.03 eV for predicting no change, but among the metal oxides alone it was hardly better than predicting no change. Barriers for electrons failed the same check (1.6 eV off, no better than no change), and oxynitrides, the interface's own dipole and the other properties are unchecked.", "properties": {"barrier for holes": {"bar": "missed, with an error in a change of 0.63 eV, where 0.5 was allowed and predicting no change gives 1.03", "least_change_taken_as_resolved": "0.65 eV"}}, "failed": {"barrier for electrons": "an error in a change of 1.63 eV, against a bar of 0.50 and 1.60 for predicting no change"}}, "known_limit": "Against 12 measured cases on GaN and SiC, ten of this method's conduction edges were within about 0.8 eV, as often high as low. MgO's was about 3 eV too low, and that of an oxide of Al and Ti 1.5 eV too high. So a change in the barrier for electrons between insulators was no better than predicting none.", "caveats": ["By our own rule, a cell is partly crystallised if its cations' strongest Bragg peak is over half a perfect crystal's. Glassy ones have 0.15 to 0.4 of it, and some lie between.", "The hybrid's gaps of these glasses can miss those of real films by about 2 eV either way. Silica's is 9.9 eV against a measured 8.9 (Afanas'ev and Stesmans, 2000), and MgO's barriers on GaN are 2.3 eV for holes and 0.1 for electrons, against a measured 1.2 and 2.8 (Supardan and colleagues, 2019)."], "quench_ps": 15.3, "partly_crystallised": false, "density_g_cm3": 5.49, "optical_permittivity_zz": 4.204, "gap_ev": {"r2scan": 1.47, "hse06": 2.62, "dielectric_dependent_pbe0": 3.228, "dielectric_dependent_pbe0_with_vibrations": 3.109}, "cations": {"Y": {"anions_around": 6.333, "median_bond_angstrom": 2.285}, "Zn": {"anions_around": 4.0, "median_bond_angstrom": 1.984}}, "largest_force_left_ev_angstrom": 0.018, "structure_from_learned_potential": {"lattice_angstrom": [[11.788, 0.0, 0.0], [0.0, 11.788, 0.0], [0.0, 0.0, 11.788]], "sites_fractional": [["Zn", 0.3637, 0.6293, 0.226], ["Zn", 0.1787, 0.4808, 0.4515], ["Zn", 0.5168, 0.3072, 0.669], ["O", 0.7276, 0.0187, 0.956], ["O", 0.8701, 0.6773, 0.1952], ["Y", 0.0887, 0.0509, 0.0348], ["Zn", 0.9457, 0.8708, 0.4896], ["Y", 0.1787, 0.5238, 0.9629], ["Zn", 0.221, 0.7732, 0.0763], ["O", 0.5595, 0.6703, 0.5822], ["O", 0.3058, 0.0339, 0.7012], ["Zn", 0.4251, 0.1039, 0.83], ["O", 0.0301, 0.9746, 0.5895], ["O", 0.4085, 0.7234, 0.3512], ["O", 0.4829, 0.8963, 0.5206], ["O", 0.2957, 0.3629, 0.4377], ["O", 0.5108, 0.1066, 0.0834], ["O", 0.277, 0.595, 0.5237], ["Zn", 0.4846, 0.5752, 0.7383], ["Zn", 0.4541, 0.0273, 0.6133], ["Y", 0.6779, 0.5015, 0.5791], ["O", 0.2846, 0.1247, 0.9174], ["Zn", 0.7513, 0.0094, 0.5601], ["O", 0.1941, 0.1287, 0.4727], ["O", 0.5645, 0.5096, 0.4039], ["Zn", 0.6027, 0.6018, 0.2698], ["Zn", 0.1766, 0.7295, 0.532], ["O", 0.177, 0.7117, 0.9143], ["O", 0.3009, 0.1987, 0.2096], ["Zn", 0.2002, 0.9535, 0.5943], ["O", 0.8199, 0.6143, 0.7048], ["Zn", 0.9128, 0.014, 0.2219], ["O", 0.4769, 0.2631, 0.8275], ["Zn", 0.5376, 0.8208, 0.2571], ["Zn", 0.9697, 0.5826, 0.5214], ["Zn", 0.4554, 0.1416, 0.2418], ["Zn", 0.8691, 0.7638, 0.6746], ["Zn", 0.2717, 0.2337, 0.0474], ["O", 0.3042, 0.5314, 0.8006], ["O", 0.7825, 0.1017, 0.1826], ["Zn", 0.0845, 0.3536, 0.6976], ["Zn", 0.6854, 0.0906, 0.8153], ["O", 0.95, 0.1299, 0.9212], ["O", 0.6727, 0.8594, 0.1355], ["Zn", 0.9023, 0.5781, 0.0512], ["Zn", 0.8076, 0.2462, 0.6171], ["O", 0.2591, 0.7998, 0.6579], ["O", 0.442, 0.9612, 0.2608], ["O", 0.8053, 0.3165, 0.3097], ["Zn", 0.4491, 0.3961, 0.3843], ["Zn", 0.5513, 0.7679, 0.0304], ["Zn", 0.6352, 0.795, 0.5032], ["O", 0.6227, 0.4983, 0.7744], ["Y", 0.9636, 0.0334, 0.7632], ["Zn", 0.2124, 0.1571, 0.7647], ["Zn", 0.8275, 0.5696, 0.3053], ["O", 0.9145, 0.8894, 0.3313], ["Zn", 0.2991, 0.4756, 0.6383], ["O", 0.0533, 0.4381, 0.5632], ["O", 0.6851, 0.075, 0.4333], ["Zn", 0.0442, 0.8025, 0.8759], ["O", 0.8003, 0.5149, 0.9344], ["O", 0.5856, 0.3587, 0.0844], ["Zn", 0.4407, 0.4225, 0.1002], ["O", 0.0777, 0.0417, 0.235], ["O", 0.2583, 0.3166, 0.696], ["Zn", 0.9831, 0.7842, 0.1329], ["O", 0.4462, 0.7286, 0.7782], ["Zn", 0.2821, 0.7068, 0.7931], ["Y", 0.804, 0.8537, 0.9703], ["O", 0.0631, 0.1885, 0.7056], ["Zn", 0.2772, 0.9408, 0.8965], ["Zn", 0.5865, 0.1988, 0.4685], ["O", 0.0901, 0.3076, 0.2896], ["O", 0.2401, 0.9331, 0.0675], ["O", 0.1145, 0.9546, 0.8634], ["Zn", 0.0125, 0.3389, 0.1464], ["O", 0.2087, 0.8732, 0.4395], ["O", 0.8313, 0.5198, 0.457], ["O", 0.2491, 0.6162, 0.1139], ["O", 0.3719, 0.4594, 0.2408], ["Zn", 0.1104, 0.8981, 0.3115], ["Zn", 0.2515, 0.3506, 0.2712], ["O", 0.9086, 0.2019, 0.4902], ["O", 0.0102, 0.7313, 0.5609], ["O", 0.1084, 0.2423, 0.0444], ["O", 0.4537, 0.184, 0.5685], ["O", 0.8764, 0.3169, 0.0546], ["Zn", 0.7153, 0.3725, 0.8238], ["Zn", 0.6562, 0.3541, 0.2561], ["O", 0.945, 0.7199, 0.9803], ["O", 0.6566, 0.3103, 0.5727], ["Zn", 0.1673, 0.1516, 0.3122], ["Zn", 0.9079, 0.4996, 0.7883], ["Zn", 0.7843, 0.8092, 0.2628], ["Zn", 0.1073, 0.5983, 0.2213], ["O", 0.8298, 0.3802, 0.7053], ["O", 0.7938, 0.0948, 0.6909], ["Zn", 0.4437, 0.6116, 0.4723], ["Zn", 0.6526, 0.0224, 0.11], ["Zn", 0.3662, 0.8814, 0.3915], ["O", 0.1192, 0.7665, 0.2151], ["O", 0.3169, 0.3875, 0.9968], ["Zn", 0.2978, 0.2333, 0.5422], ["O", 0.7824, 0.8512, 0.56], ["Zn", 0.3508, 0.3688, 0.8347], ["O", 0.6592, 0.747, 0.3475], ["Zn", 0.7435, 0.4163, 0.0591], ["Zn", 0.9922, 0.2898, 0.926], ["O", 0.7158, 0.5024, 0.2032], ["Zn", 0.3983, 0.9728, 0.0982], ["Zn", 0.7855, 0.1614, 0.3422], ["O", 0.6534, 0.7612, 0.8993], ["O", 0.0461, 0.4268, 0.8461], ["Zn", 0.4229, 0.784, 0.6231], ["O", 0.0544, 0.5391, 0.3615], ["O", 0.5451, 0.0123, 0.7626], ["Zn", 0.7114, 0.6224, 0.8384], ["O", 0.0418, 0.5009, 0.0985], ["Zn", 0.8149, 0.1623, 0.0184], ["Zn", 0.5565, 0.2326, 0.9818], ["Zn", 0.0462, 0.1346, 0.5398], ["O", 0.9432, 0.9337, 0.0763], ["O", 0.4629, 0.4562, 0.618], ["Y", 0.9509, 0.3643, 0.4084], ["O", 0.701, 0.235, 0.9021], ["O", 0.8988, 0.8603, 0.802], ["O", 0.5343, 0.2621, 0.3234], ["O", 0.4349, 0.8831, 0.9609], ["O", 0.5092, 0.6734, 0.1508], ["Zn", 0.5347, 0.8602, 0.8269]]}, "structure_after_r2scan": {"lattice_angstrom": [[11.707, 0.052, -0.022], [0.052, 11.914, 0.039], [-0.022, 0.039, 11.704]], "sites_fractional": [["Zn", 0.3705, 0.6346, 0.219], ["Zn", 0.1625, 0.4889, 0.4448], ["Zn", 0.5195, 0.2997, 0.6791], ["O", 0.723, 0.0146, 0.953], ["O", 0.8778, 0.6879, 0.1933], ["Y", 0.0886, 0.0569, 0.026], ["Zn", 0.944, 0.8688, 0.4895], ["Y", 0.1832, 0.5246, 0.9574], ["Zn", 0.2319, 0.7768, 0.0563], ["O", 0.5484, 0.6688, 0.5728], ["O", 0.2915, 0.0206, 0.7058], ["Zn", 0.4378, 0.1068, 0.8847], ["O", 0.0248, 0.9756, 0.5858], ["O", 0.418, 0.7407, 0.331], ["O", 0.4797, 0.9009, 0.5274], ["O", 0.2867, 0.3685, 0.4438], ["O", 0.5, 0.1085, 0.0673], ["O", 0.2759, 0.5956, 0.5067], ["Zn", 0.4827, 0.5692, 0.7438], ["Zn", 0.4483, 0.0248, 0.636], ["Y", 0.6566, 0.4997, 0.5635], ["O", 0.2782, 0.1342, 0.9162], ["Zn", 0.7465, 0.0078, 0.5604], ["O", 0.1991, 0.1255, 0.4684], ["O", 0.5565, 0.5082, 0.3957], ["Zn", 0.6246, 0.6016, 0.2706], ["Zn", 0.1711, 0.7257, 0.5274], ["O", 0.1724, 0.7088, 0.9027], ["O", 0.2971, 0.2068, 0.2085], ["Zn", 0.1922, 0.946, 0.5914], ["O", 0.8404, 0.6072, 0.7042], ["Zn", 0.9126, 0.0156, 0.2146], ["O", 0.4759, 0.2647, 0.8372], ["Zn", 0.5475, 0.8436, 0.2674], ["Zn", 0.9452, 0.575, 0.5594], ["Zn", 0.4508, 0.1478, 0.2382], ["Zn", 0.8685, 0.7645, 0.6757], ["Zn", 0.269, 0.2486, 0.046], ["O", 0.3136, 0.5312, 0.7873], ["O", 0.7724, 0.0929, 0.1736], ["Zn", 0.0812, 0.3501, 0.6943], ["Zn", 0.6749, 0.0913, 0.8174], ["O", 0.9444, 0.1299, 0.9196], ["O", 0.6717, 0.8561, 0.1445], ["Zn", 0.9052, 0.5842, 0.0534], ["Zn", 0.8136, 0.2494, 0.6339], ["O", 0.257, 0.7937, 0.6526], ["O", 0.4397, 0.9748, 0.263], ["O", 0.7926, 0.3, 0.3199], ["Zn", 0.4384, 0.3958, 0.3776], ["Zn", 0.5711, 0.7358, 0.0525], ["Zn", 0.6316, 0.7951, 0.5056], ["O", 0.6329, 0.4993, 0.7669], ["Y", 0.9556, 0.0389, 0.7586], ["Zn", 0.2232, 0.166, 0.7591], ["Zn", 0.869, 0.5769, 0.3112], ["O", 0.919, 0.8944, 0.33], ["Zn", 0.3059, 0.4695, 0.6191], ["O", 0.048, 0.4416, 0.5619], ["O", 0.6729, 0.0692, 0.4337], ["Zn", 0.0402, 0.8027, 0.8675], ["O", 0.803, 0.5148, 0.939], ["O", 0.5907, 0.3692, 0.0996], ["Zn", 0.449, 0.4575, 0.0992], ["O", 0.0804, 0.042, 0.2262], ["O", 0.2604, 0.3181, 0.6916], ["Zn", 0.9916, 0.7884, 0.1238], ["O", 0.449, 0.728, 0.7818], ["Zn", 0.2833, 0.7016, 0.7878], ["Y", 0.8038, 0.8541, 0.9682], ["O", 0.069, 0.1854, 0.7062], ["Zn", 0.2589, 0.9597, 0.8607], ["Zn", 0.5859, 0.2009, 0.4772], ["O", 0.0836, 0.3062, 0.2892], ["O", 0.2471, 0.9341, 0.0305], ["O", 0.096, 0.9561, 0.8577], ["Zn", 0.0175, 0.3428, 0.138], ["O", 0.2059, 0.8709, 0.4358], ["O", 0.8247, 0.5157, 0.4612], ["O", 0.2587, 0.6233, 0.1028], ["O", 0.3583, 0.4642, 0.2422], ["Zn", 0.108, 0.898, 0.3053], ["Zn", 0.2413, 0.3563, 0.2703], ["O", 0.9147, 0.2119, 0.5089], ["O", 0.0054, 0.7258, 0.5565], ["O", 0.1058, 0.2462, 0.035], ["O", 0.4541, 0.1784, 0.5795], ["O", 0.8764, 0.3149, 0.0545], ["Zn", 0.7195, 0.3742, 0.8325], ["Zn", 0.6533, 0.3637, 0.2651], ["O", 0.9446, 0.7212, 0.9746], ["O", 0.663, 0.3101, 0.5845], ["Zn", 0.1647, 0.1525, 0.3075], ["Zn", 0.9171, 0.4971, 0.8025], ["Zn", 0.7905, 0.8097, 0.2667], ["Zn", 0.1175, 0.6047, 0.211], ["O", 0.8656, 0.3447, 0.7577], ["O", 0.7799, 0.0932, 0.6915], ["Zn", 0.4371, 0.6233, 0.4523], ["Zn", 0.6402, 0.0144, 0.097], ["Zn", 0.3643, 0.8906, 0.3944], ["O", 0.1312, 0.7726, 0.2031], ["O", 0.3264, 0.3965, 0.9963], ["Zn", 0.3005, 0.2321, 0.5369], ["O", 0.7785, 0.85, 0.5593], ["Zn", 0.349, 0.3699, 0.8317], ["O", 0.661, 0.7475, 0.3485], ["Zn", 0.7524, 0.4206, 0.0723], ["Zn", 0.979, 0.2916, 0.9107], ["O", 0.7459, 0.5027, 0.2183], ["Zn", 0.3937, 0.9643, 0.0998], ["Zn", 0.7579, 0.1494, 0.3266], ["O", 0.6605, 0.7494, 0.9079], ["O", 0.062, 0.4288, 0.8446], ["Zn", 0.424, 0.7831, 0.6262], ["O", 0.042, 0.5395, 0.3415], ["O", 0.5281, 0.0067, 0.7895], ["Zn", 0.7177, 0.6198, 0.8361], ["O", 0.0474, 0.5044, 0.092], ["Zn", 0.8114, 0.1625, 0.0171], ["Zn", 0.5589, 0.2539, 0.9934], ["Zn", 0.0527, 0.1357, 0.5396], ["O", 0.9442, 0.9354, 0.0714], ["O", 0.4702, 0.448, 0.6185], ["Y", 0.94, 0.3594, 0.4079], ["O", 0.6958, 0.2336, 0.9054], ["O", 0.8902, 0.8645, 0.7976], ["O", 0.5295, 0.2616, 0.3293], ["O", 0.463, 0.8503, 0.0088], ["O", 0.5204, 0.6101, 0.1366], ["Zn", 0.5273, 0.852, 0.8563]]}, "run_times": ["r²SCAN and HSE06 on the channel's crystal in our DFT code (8 atoms): 8 s on 16 vCPUs (Intel Xeon).", "melt, quench and vibrations of the glass with PET-MAD, 6 runs (131 atoms): 2,338 to 2,551 s each on 4 vCPUs (AMD EPYC).", "r²SCAN relaxation of the glass in our DFT code, 6 runs (131 atoms): 335 to 768 s each on 16 vCPUs (Intel Xeon).", "levels of the glass in our DFT code, once with HSE06 and twice with dielectric-dependent PBE0, 6 runs (131 atoms): 613 to 1,417 s each on 16 vCPUs (AMD EPYC, Intel Xeon).", "melt and quench of the insulator on the channel with PET-MAD, 10 runs (305 atoms): 718 to 2,008 s each on 16 vCPUs (AMD EPYC, Intel Xeon).", "r²SCAN relaxation of the stack in our DFT code, 10 runs (401 atoms): 384 to 842 s each on 16 vCPUs (Intel Xeon)."]}